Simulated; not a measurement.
{"formula": "ScAuZn", "space_group": "Immm", "property": "Mössbauer parameters", "of": {"nucleus": "197Au"}, "method": {"name": "r²SCAN", "program": "dft", "known_error": "Those of linear gold(I) were 11 to 38% too small, and those of square-planar gold(III) up to 1.9 mm/s off, most of all where the measured one is near zero."}, "notes": ["Spin–orbit coupling is left out, which can move the gradients at and beside Au. In our tests it moved some heavy elements' by next to nothing, and Bi's in Bi₂Se₃ by over half.", "The line was fitted to shifts from −1.47 to +2.45 mm/s, so one outside that range may be further off."], "values": {"sites": {"Au": {"isomer_shift_mm_per_s": null, "quadrupole_splitting_mm_per_s": 4.42, "Vzz_1e21_V_per_m2": 41.6, "asymmetry": 0.07, "Vzz_axis": "along b"}}}, "structure": {"cell": {"a": 4.452, "b": 6.179, "c": 7.759}, "sites": [["Sc", "4g", 0, 0.2528, 0], ["Au", "4i", 0, 0, 0.3228], ["Zn", "4j", 0.5, 0, 0.1595]], "relaxed_in": "r²SCAN", "starting_structure": "a calculated one from the Alexandria database"}, "ground_state": {"method": "r²SCAN", "program": "dft", "energy_above_hull_meV_per_atom": null, "magnetic_order": "none"}, "notes_on_the_results": {"notes": ["The parameters are for atoms at rest. Velocities are for the γ ray of 77.3 keV. The splitting has the sign of eQVzz, for the ground level's tabulated quadrupole moment Q of +547 mb (Stone, IAEA, INDC(NDS)-0833, 2021).", "At Au the isomer shift comes out as +4.75 mm/s.", "By Löwdin's projections in the DFT code, Au's d orbitals hold 9.65 electrons, and dxy + dx²−y² − (dxz + dyz)/2 − dz² is −0.04, with z along the axis of Vzz. These counts move charge from anions to cations, so they compare only between sites with like neighbours, and to about 0.03 electron. A positive imbalance makes Vzz more positive, but uneven p orbitals, which aren't counted, often outweigh it.", "The isomer shift is against a source in Pt, from the density at the nucleus by a straight line that is fitted to the measured shifts of 12 sites. It misses those by nearly a fifth of their range, so the shift isn't given as a value.", "The remaining notes are on the crystal's structure and ground state.", "We don't give the energy above the hull, which is in doubt."]}, "run_times": {"this_property": ["r²SCAN single point with electric field gradients (6 atoms, 3,888 k-points): 1.9 min on 4 vCPUs (Intel Xeon).", "r²SCAN single point with electric field gradients on a coarser k-mesh as a check (6 atoms, 1,728 k-points): 48 s on 4 vCPUs (Intel Xeon).", "r²SCAN single point (6 atoms, 864 k-points): 21 s on 4 vCPUs (Intel Xeon).", "Together these used 12 vCPU-minutes."]}}